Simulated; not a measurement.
{"formula": "K4Na2Si6O15", "space_group": "C2/c", "property": "point defect", "of": {"defect": "Na vacancy"}, "method": {"name": "DD-RSH-CAM supercell at one k-point, with the atoms held where r²SCAN left them after a search in PBEsol, and corrected for its size", "program": "VASP 6.6.1, with our DFT code for the band gap and the permittivities, and pydefect 0.10.1 for the correction"}, "notes": ["Charges from +1 to −1 were calculated, in a supercell of 108 atoms whose images lie 10.5 Å apart. There, at one mean-value k-point, away from Γ, VASP relaxed eight defect structures with PBEsol, and then, with r²SCAN, the best at each charge that the defect held. A relaxation stops, often at its first step in the second functional, once it is predicted to gain under 4 meV more in the first or 8 meV in the second, and that gain is counted. One that runs out of steps may have up to 50 meV left. The size correction (after Kumagai and Oba) uses a static permittivity of 5.1 to 6.9 by axis.", "Each charge's spin was chosen at a k-point that splits degenerate levels, and in PBEsol unless another came close there, so a higher one may be the true one.", "The remaining notes are on the crystal's structure and ground state.", "The gap in r²SCAN is typically 20 to 30% too narrow, by our tests."], "caution": "Some of these results are doubtful; see the notes after them.", "values": {"host_band_gap_eV": 9.03, "stable_charges": [1, 0, -1], "transition_levels": [{"charges": "+1/0", "above_valence_band_eV": 2.1, "below_conduction_band_eV": 6.93}, {"charges": "0/-1", "above_valence_band_eV": 2.67, "below_conduction_band_eV": 6.36}]}, "structure": {"cell": {"a": 19.759, "b": 7.329, "c": 12.685, "beta": 117.91}, "sites": [["K", "8f", 0.0634, 0.1257, 0.1686], ["K", "8f", 0.2479, 0.3167, 0.1634], ["Na", "8f", 0.0813, 0.4121, 0.5904], ["Si", "8f", 0.0665, 0.2463, 0.887], ["Si", "8f", 0.1507, 0.1076, 0.5007], ["Si", "8f", 0.1746, 0.4531, 0.3856], ["O", "4e", 0, 0.7249, 0.25], ["O", "8f", 0.0422, 0.3157, 0.9815], ["O", "8f", 0.0867, 0.0254, 0.8961], ["O", "8f", 0.1321, 0.3089, 0.435], ["O", "8f", 0.1441, 0.1144, 0.6194], ["O", "8f", 0.1457, 0.3434, 0.9021], ["O", "8f", 0.1596, 0.4164, 0.2545], ["O", "8f", 0.234, 0.04, 0.5144]], "relaxed_in": "r²SCAN", "starting_structure": "a measured one from the Crystallography Open Database"}, "ground_state": {"method": "r²SCAN", "program": "our DFT code", "energy_above_hull_meV_per_atom": 4, "magnetic_order": "none"}, "notes_on_the_results": {"notes": ["VASP then ran DD-RSH-CAM on three of the defect's structures and on the perfect cell, with the atoms held. Those are the states that were stable in r²SCAN or might become so, and the hybrid hasn't tested any other charge. The valence-band top is the perfect cell's highest level, moved by r²SCAN's step from its k-point to the true top, and the gap of 9.0 eV is DD-RSH-CAM's by our DFT code. DD-RSH-CAM's share of exact exchange falls from 100% at short range to 44% at long range, which is the inverse of the crystal's electronic permittivity, and is half way between at 0.4 Å.", "As the Fermi level rises through the gap, the defect's charge goes from +1 to 0, then −1. (+1/0) lies 2.10 eV above the valence-band top and 6.93 eV below the conduction-band bottom. (0/−1) lies 2.67 eV above the valence-band top and 6.36 eV below the conduction-band bottom.", "Counting from the valence-band top, the study from r²SCAN's energies, in HSE06's gap of 6.0 eV, has (0/−1) at 1.23 eV. That puts (0/−1) 4.76 eV below HSE06's conduction-band bottom.", "At a charge of −1, its 5 nearest O (at first 2.28 to 2.70 Å away) move by up to 0.6 Å outwards and 0.2 Å inwards. At a charge of 0, with one unpaired electron and 87% of the atoms' spin on one O, its 5 nearest O (at first 2.28 to 2.70 Å away) move by up to 0.5 Å outwards and 0.1 Å inwards. At a charge of +1, with two unpaired electrons and 86% of the atoms' spin on two O, its 5 nearest O (at first 2.28 to 2.70 Å away) move by up to 0.4 Å outwards.", "At a charge of 0, DD-RSH-CAM leaves a force of 6.8 eV/Å, net of any in the perfect cell, on an atom, so that state might gain up to some tenths of an eV by relaxing.", "At a charge of +1 at least one starting structure didn't settle, or rearranged the whole cell, and is left out. Not every starting structure settled in the search for a distortion that traps a hole at a charge of −1, so a lower state at a charge of 0 may have been missed.", "In the study in r²SCAN, the last hole at a charge of +1 is bound hardly more deeply, if at all, than one that traps itself in the perfect crystal, which gains 1.21 eV with its self-interaction avoided. So it may belong or pass to the host, and that charge may not be stable. In our tests on nine oxides of Zn, Cd or main-group metals, DD-RSH-CAM's gap was always wider than the measured one, by 0.7 eV on average. So this gap may be too wide, and levels may lie nearer one edge or both than is given."], "on_the_method": {"known_error": "This sort of defect wasn't checked systematically, but donors' levels deeper than 0.1 eV were 0.4 eV from measured ones on average, and anion vacancies' 0.2 eV."}}, "run_times": {"this_property": ["Our DFT code, r²SCAN DFPT permittivity and Born charges with their ground state (54 atoms, 16 k-points, further k-points of its own for the field's response): 54 s on 16 vCPUs (Intel Xeon).", "Our DFT code, RPA@r²SCAN dielectric matrix at one q-point with its ground state (54 atoms, 3 k-points, 3,386 empty bands, 100 eV screening cutoff): 7.5 min on 16 vCPUs (Intel Xeon).", "Our DFT code, DD-RSH-CAM single point (54 atoms, 12 k-points): 9.8 min on 32 vCPUs (Intel Xeon).", "Our DFT code, DD-RSH-CAM's screened stand-in single point with band energies (54 atoms, 12 k-points, bands at 2 k-points): 4.7 min on 32 vCPUs (Intel Xeon).", "Our DFT code, r²SCAN single point (54 atoms, 16 k-points): 23 s on 4 vCPUs (AMD EPYC).", "Our DFT code, HSE06 single point with band energies (54 atoms, 12 k-points, bands at 2 k-points): 6.3 min on 32 vCPUs (Intel Xeon).", "Our DFT code, r²SCAN single point with band energies (54 atoms, 30 k-points, bands at 4 k-points): 27 s on 4 vCPUs (Intel Xeon 6975P-C).", "Our DFT code, r²SCAN DFPT Γ-point phonons, permittivity and Born charges with their ground state (54 atoms, 16 k-points, further k-points of its own for the field's response): 2.1 min on 16 vCPUs (AMD EPYC).", "pydefect, finite-size charge corrections, 18 runs: 2 to 4 s each on 4 vCPUs (AMD EPYC), summing to 47 s.", "Its runs, timed or not, include those on the perfect crystal, and the semilocal search for the defect's structures."]}}